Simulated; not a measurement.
{"formula": "Co9Si4B2", "space_group": "I-42m", "property": "surface energy and work function", "of": {"face": "(1 0 0)", "termination": "2 Co, with 2 Si at 0.42 Å beneath it as cut"}, "method": {"name": "r²SCAN on a slab", "program": "dft", "known_error": "In our r²SCAN tests on four faces of Fe and Ni, work functions were 0.25 to 1.0 eV too low, and Fe's mean surface energy matched measurement; other magnets' are untested."}, "notes": ["The slab was started in the crystal's magnetic order, and no other was tried at the face.", "The surface stress is rough: in our test on one face of a metal, it went from 0.8 to 1.9 N/m with the mesh and the thickness.", "The moments are sizes, for each element's outermost atoms, however deep those lie. Each is within a sphere whose radius is about 0.4 of its atom's shortest bond, so a change in that bond at the face changes the value by that alone.", "The cut breaks 45.5 Co–Si (2.31 to 2.61 Å) and 22.7 Co–Co (2.61 to 2.77 Å) bonds per nm², for the two new faces together.", "The slab is bare and stoichiometric. A learned potential (PET-OMat) chose its cut and starting positions, from which r²SCAN relaxed it. A reconstruction may have been missed, and no other thickness was tried.", "The remaining notes are on the crystal's structure and ground state.", "r²SCAN can give a metal moments that are too large, or that the real one lacks, and can choose the wrong order."], "structure": {"cell": {"a": 8.479, "c": 4.151}, "sites": [["Co", "2a", 0, 0, 0], ["Co", "16j", 0.0774, 0.2947, 0.2437], ["Si", "8i", 0.1553, 0.1553, 0.7068], ["B", "4c", 0, 0.5, 0]], "relaxed_in": "r²SCAN", "starting_structure": "a calculated one, made by putting other elements into a structure from the Materials Project or the Crystallography Open Database and relaxing it with the learned potential PET-OMat", "slab": {"atoms": 45, "thickness_A": 12.7, "surface_cell": {"a": 4.15, "b": 8.48, "gamma": 90.0}}}, "values": {"surface_energy_J_per_m2": 2.67, "work_function_eV": 4.84, "tensile_surface_stress_averaged_over_directions_N_per_m": 2.1, "outer_atoms_move_out_from_slab_middle_A": {"Co": -0.11}, "moment_within_spheres_of_topmost_atoms_μB": {"Co": 1.48}, "their_moment_within_spheres_in_the_crystal_μB": {"Co": 0.85}}, "ground_state": {"method": "r²SCAN", "program": "dft", "energy_above_hull_meV_per_atom": 0, "magnetic_order": "ferromagnetic"}, "run_times": {"this_property": ["The learned potential PET-OMat, first guess at the structure, which DFT may not use (15 atoms): 11 s on 4 vCPUs (Intel Xeon).", "The learned potential PET-OMat, screening and relaxations of candidate slabs, 3 runs (at most 96 atoms): from 1.8 min (1 face) to 3.8 min (12 faces) on 16 vCPUs (AMD EPYC), summing to 7.3 min.", "r²SCAN relaxation in a fixed cell, 2 runs (spin-polarised, cell with vacuum): 2.0 min (45 atoms, 45 k-points, 5 steps) and 4.8 min (75 atoms, 25 k-points, 9 steps) on 16 vCPUs (AMD EPYC).", "r²SCAN single point, 2 runs (spin-polarised, cell with vacuum): 3.7 min (45 atoms, 98 k-points) and 4.9 min (75 atoms, 49 k-points) on 16 vCPUs (AMD EPYC).", "r²SCAN single point, 5 runs (spin-polarised): from 2.0 min (15 atoms, 1,568 k-points) to 6.6 min (75 atoms, 49 k-points, cell with vacuum) on 16 vCPUs, summing to 20 min.", "r²SCAN single point, 2 runs (spin-polarised): 10 s (15 atoms, 2,156 k-points) and 11 s (60 atoms, 70 k-points, cell with vacuum) on one H100 GPU.", "r²SCAN relaxation in a fixed cell, 2 runs (spin-polarised, cell with vacuum): 2.3 min (30 atoms, 81 k-points, 5 steps) and 5.0 min (75 atoms, 25 k-points, 6 steps) on 16 vCPUs.", "r²SCAN relaxation in a fixed cell (60 atoms, 36 k-points, spin-polarised, cell with vacuum, 5 steps): 14 s on one H100 GPU.", "Together these used 13 vCPU-hours and 34 s of an H100.", "These runs were for 5 cuts of its faces together."]}}